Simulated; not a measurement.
{"material": "amorphous Zr₇₃Al₂₇", "family": "amorphous metals", "design": {"base": "Zr", "second": "Al", "second_percent": 27, "third": null, "third_percent": 0, "fourth": null, "fourth_percent": 0}, "nominal_atomic_percent": {"Al": 27.0, "Zr": 73.0}, "method": "One cell of this glass, which learned potentials quenched from the melt and DFT then relaxed. One cell's values scatter about the glass's. So fast a quench leaves more disorder than a real glass has, and the composition may really crystallise or unmix. VASP then calculated the cells in r²SCAN at one k-point, without spin. A cell counts as relaxed if no force is over 0.15 eV/Å. For the moduli, our DFT code relaxed the atoms of this cell further, to a tolerance of 0.01 eV/Å, in r²SCAN at one k-point, at VASP's volume and with spin treated as in VASP. No atom moved by more than 0.07 Å. Our DFT code then relaxed the atoms again under each of six strains, at ±1%. A cell gives no moduli if an atom then moves by over 0.15 Å. One k-point is coarse for a metal, so a finer mesh could move the moduli either way. The moduli are Voigt's averages, an upper bound. Neighbours are counted within the mean of their solid-angle shells, and their means are over the atoms. The mean bond length averages each kind of bond's median. The formation energy is from the elements' crystals and molecules, whose runs had their own cutoff and k-meshes, with no correction.", "check_against_measurements": {"summary": "Against measurements on amorphous metals, this method's mean error, and its root-mean-square error in a change, were: density 3% high and 9% (31 cases); Young's modulus 9% low and 17% (58 cases, and 2 with no value). Over amorphous materials of all sorts, they were 1% high and 2% for 50 bond lengths, and 1% high and 13% for 53 coordination numbers. No formation energy or thermal conductivity was compared. Magnetisations were compared almost only for alloys rich in Fe, Co and Ni. The spins start parallel, so a dilute alloy can keep a moment here and really be no ferromagnet, as Co₄₅Y₅₅ did, with 0.12 T. Moduli for which DFT relaxed the atoms under strain, as here, weren't compared with measurements. In those that were, a learned potential proposed how the atoms shift, which relaxes them less fully, and so gives stiffer values. So this record's method is probably further below measured moduli, on average, than that comparison shows.", "properties": {"density": {"bar": "missed, with an error in a change of 9%, against a bar of 5.5% and 80% for predicting no change", "least_change_taken_as_resolved": "10%"}, "Young's modulus": {"bar": "unchecked", "least_change_taken_as_resolved": "22%"}}}, "atoms_in_the_cell": {"Al": 28, "Zr": 75}, "density_g_per_cm3": 5.73, "youngs_modulus_gpa": 76.77, "mean_coordination": 12.311, "mean_bond_length_angstrom": 3.116, "formation_energy_ev_per_atom": -0.171, "bulk_modulus_gpa": 95.694, "shear_modulus_gpa": 28.094, "failures": [], "structure_from_the_learned_potential": {"cubic_cell_side_angstrom": 13.016, "positions_angstrom": {"Al": [[7.984, 0.259, 6.306], [10.968, 8.634, 4.538], [8.2, 8.45, 4.498], [5.59, 2.637, 7.329], [9.613, 2.414, 6.879], [9.37, 3.333, 11.482], [5.146, 10.115, 0.169], [5.851, 4.173, 9.509], [6.73, 9.853, 8.683], [3.117, 6.019, 4.028], [1.524, 6.889, 1.971], [5.992, 5.858, 12.209], [1.244, 1.446, 0.258], [9.131, 7.615, 12.526], [5.341, 0.67, 5.473], [11.09, 4.026, 0.596], [11.029, 0.942, 12.647], [11.983, 12.294, 3.358], [0.829, 4.924, 10.234], [0.75, 12.732, 7.498], [3.989, 8.046, 2.139], [12.744, 4.555, 2.805], [2.987, 12.416, 9.594], [10.653, 11.644, 11.3], [3.762, 2.444, 0.139], [12.276, 8.143, 9.866], [10.097, 6.846, 8.436], [6.367, 3.104, 2.245]], "Zr": [[5.113, 6.91, 9.278], [5.329, 8.058, 4.556], [0.281, 0.067, 10.443], [4.427, 9.27, 7.079], [11.493, 6.724, 1.47], [1.71, 12.304, 2.607], [6.604, 10.755, 5.704], [11.143, 5.916, 11.309], [11.732, 10.871, 8.684], [12.226, 1.847, 2.165], [2.176, 2.185, 10.544], [5.097, 5.559, 6.497], [1.038, 10.239, 10.908], [5.429, 12.424, 8.004], [8.321, 5.138, 0.716], [7.779, 2.021, 9.08], [12.356, 8.303, 7.067], [3.113, 11.858, 5.593], [12.694, 9.49, 2.484], [2.132, 3.19, 2.771], [1.141, 4.402, 0.266], [12.893, 11.875, 0.419], [4.423, 5.159, 1.48], [1.822, 10.164, 7.966], [6.937, 5.662, 3.937], [1.619, 4.095, 5.743], [8.146, 5.791, 10.336], [4.87, 1.551, 10.254], [3.994, 9.815, 10.331], [4.431, 3.389, 4.633], [11.773, 3.499, 5.313], [7.906, 4.702, 7.415], [7.244, 0.272, 3.363], [3.695, 7.516, 12.371], [11.057, 0.037, 6.685], [9.56, 11.201, 4.494], [3.068, 4.303, 8.383], [9.784, 12.17, 1.454], [10.649, 1.09, 9.582], [3.011, 1.403, 7.371], [8.922, 2.159, 1.28], [9.824, 4.323, 3.221], [8.695, 11.975, 8.897], [9.406, 9.084, 10.016], [9.67, 9.038, 2.001], [12.358, 2.899, 11.296], [7.467, 2.923, 4.966], [6.112, 11.797, 10.828], [9.972, 1.224, 4.128], [2.347, 7.085, 6.591], [6.62, 8.486, 11.265], [0.705, 7.243, 12.242], [2.102, 9.719, 0.751], [3.137, 12.381, 12.538], [0.796, 1.104, 4.96], [8.341, 0.528, 11.701], [2.233, 9.006, 4.265], [0.109, 2.489, 8.098], [0.01, 6.634, 4.59], [7.257, 10.464, 2.543], [4.209, 1.045, 2.781], [3.578, 4.758, 11.273], [6.53, 3.03, 12.269], [7.4, 7.52, 7.207], [9.983, 6.224, 5.693], [12.748, 5.632, 7.632], [9.487, 9.568, 6.98], [12.927, 10.764, 5.531], [2.117, 7.411, 9.464], [10.509, 4.069, 8.918], [11.525, 9.182, 12.529], [6.031, 0.046, 0.602], [8.214, 10.502, 12.59], [4.451, 10.877, 2.974], [6.727, 7.715, 1.46]]}}, "structure_relaxed_by_dft": {"cubic_cell_side_angstrom": 13.009, "positions_angstrom": {"Al": [[7.974, 0.265, 6.303], [10.921, 8.536, 4.487], [8.184, 8.435, 4.46], [5.527, 2.633, 7.354], [9.58, 2.641, 6.608], [9.399, 3.352, 11.518], [5.139, 10.076, 0.128], [5.867, 4.104, 9.499], [6.836, 9.873, 8.691], [3.138, 6.072, 4.026], [1.536, 6.822, 1.926], [6.046, 5.874, 12.221], [1.322, 1.45, 0.397], [9.13, 7.582, 12.505], [5.302, 0.653, 5.553], [11.067, 4.107, 0.616], [10.958, 0.985, 12.669], [11.994, 12.36, 3.388], [0.937, 4.878, 10.267], [0.693, 12.727, 7.425], [3.974, 8.05, 2.097], [12.67, 4.623, 2.74], [2.952, 12.418, 9.596], [10.656, 11.66, 11.28], [3.815, 2.425, 0.278], [12.361, 8.204, 9.811], [10.085, 6.821, 8.42], [6.126, 2.896, 2.145]], "Zr": [[5.199, 6.818, 9.391], [5.288, 8.142, 4.518], [0.22, 0.071, 10.387], [4.534, 9.183, 7.247], [11.543, 6.833, 1.472], [1.737, 12.164, 2.597], [6.593, 10.74, 5.687], [11.163, 5.911, 11.237], [11.701, 10.891, 8.572], [12.189, 1.899, 2.182], [2.228, 2.148, 10.656], [4.997, 5.729, 6.484], [1.048, 10.293, 10.973], [5.398, 12.339, 8.006], [8.326, 5.13, 0.786], [7.859, 2.058, 8.982], [12.236, 8.284, 7.005], [3.219, 11.621, 5.555], [12.56, 9.624, 2.495], [2.107, 3.384, 2.853], [1.174, 4.374, 0.296], [12.872, 11.965, 0.392], [4.514, 5.221, 1.515], [1.738, 10.141, 8.017], [6.973, 5.652, 3.963], [1.657, 4.172, 5.785], [8.133, 5.745, 10.278], [4.919, 1.501, 10.209], [3.969, 9.799, 10.32], [4.389, 3.386, 4.706], [11.985, 3.416, 5.269], [7.8, 4.733, 7.322], [7.074, 0.27, 3.349], [3.704, 7.502, 12.358], [10.954, 0.181, 6.702], [9.662, 11.129, 4.557], [3.101, 4.287, 8.367], [9.768, 12.192, 1.46], [10.659, 1.137, 9.615], [3.009, 1.301, 7.319], [8.881, 2.246, 1.359], [9.909, 4.162, 3.412], [8.696, 12.018, 8.919], [9.492, 9.078, 9.99], [9.618, 9.08, 1.942], [12.415, 2.875, 11.358], [7.301, 2.857, 4.858], [6.089, 11.758, 10.819], [9.915, 1.153, 4.122], [2.328, 7.22, 6.546], [6.639, 8.474, 11.264], [0.744, 7.237, 12.168], [2.002, 9.672, 0.742], [3.111, 12.365, 12.528], [0.917, 1.097, 4.91], [8.307, 0.534, 11.719], [2.161, 8.998, 4.114], [0.198, 2.525, 8.132], [0.065, 6.599, 4.575], [7.318, 10.546, 2.554], [3.979, 0.953, 3.025], [3.659, 4.713, 11.302], [6.537, 3.035, 12.235], [7.317, 7.492, 7.177], [10.059, 6.126, 5.721], [12.797, 5.672, 7.703], [9.418, 9.51, 6.991], [12.9, 10.756, 5.518], [2.239, 7.361, 9.433], [10.452, 4.045, 8.843], [11.526, 9.206, 12.492], [5.943, 0.024, 0.631], [8.218, 10.462, 12.494], [4.489, 10.84, 2.852], [6.718, 7.715, 1.46]]}}, "run_times": ["tight r²SCAN relaxation in our DFT code, 6 runs (97 to 103 atoms): 39 to 122 s each on 16 vCPUs (Intel Xeon).", "r²SCAN relaxations in our DFT code at a strain of each sign, 24 runs (97 to 103 atoms): 42 to 176 s each on 16 vCPUs (AMD EPYC, Intel Xeon)."]}